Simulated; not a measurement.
{"fragment": "(CH3)2NNH2", "formula": "C2H8N2", "covered_by": "(MeCp)*, 3 in the cell, or 1.9 a nm²", "abbreviations": {"MeCp": "methylcyclopentadienyl, C6H7"}, "face": "Rh(111)", "about": "Part of a network of reactions for the thermal atomic layer deposition of Rh on itself. The slab was cut from the crystal at rev-vdW-DF2's lattice (a = 3.811 Å), and is 6.6 Å thick, with its lowest 50% of atoms held. In rev-vdW-DF2's tests of this slab with Cl, CO and an adatom, a finer k-mesh than the energies' moved an energy of adsorption by up to 0.01 eV (0.6%), a wider cell (where the site was the same) by 0.04 eV (2.1%), and more held layers by 0.06 eV (3.0%), where the percentages are of those energies' mean size. The clean slab has no moment in rev-vdW-DF2, but r²SCAN+rVV10 has a magnetic state that is 3 meV an atom lower, which isn't used.", "method": "Plane-wave PAW DFT in our DFT code. rev-vdW-DF2 made the structures and vibrations, from starts that learned potentials proposed, and r²SCAN+rVV10, optB88-vdW and RPBE are single points on those structures. optB88-vdW is close kin to rev-vdW-DF2, so their agreement shows little. RPBE has no dispersion, so it binds large fragments too weakly, to the slab and to each other. A star marks what is adsorbed. Energies are electronic, with no zero-point energy unless they say so. PET-MAD ran with D3 dispersion. The slab is Rh100, with its lowest 50 atoms held, in a cell of 1.57 nm² by 25 Å, with a dipole correction. Its k-mesh is 2×2 shifted for structures and 3×3 for energies, which are extrapolated from a Gaussian smearing of 0.2 eV. Each energy had a search for lower electronic states. rev-vdW-DF2's also tested for a magnet, and the other methods have spin only where it found one. In a bond or a structure the slab's atoms are marked (s) and the layer's (l), and z is from the slab's highest atom under the layer alone. Atoms count as bonded within 1.22 times the sum of their covalent radii plus 0.1 Å, and hollows of different stacking aren't told apart. Wavenumbers are with the slab held still, so by the reduced mass the stretch of a bond to one of its atoms is too low, by up to about half where that atom is much the lighter. The layer is held still too, so the stretch of a heavy atom's bond to one of its light atoms can be several times too low. The layer's copies are spectators, and whatever the equation names is added to them. Every structure has that same count, which stay whole on the slab but are arranged anew, and its energy is taken against the layer alone, as its own search arranged it, which needn't be the lowest way. What is added can squeeze the spectators into the rest of a small cell, which can cost more than on a wide face at this coverage. Only a metal atom that is added, bare or in a complex, may bond to spectators, and not if one of its ligands is their like. Any other bond to one counts as another species, and so as another step. Whether such a layer would form, or last at a process's temperature, isn't tested here.", "the_layer_alone_in_rev-vdW-DF2": {"copies_by_their_bonds": {"C to 1 Rh (×5)": 3}}, "known_errors": ["Against 9 binding energies of H, O and small molecules on Ru, Rh and Ir, derived from measurements, the mean absolute error was 0.33 eV (29% of the mean size) in rev-vdW-DF2, 0.49 (43%) in r²SCAN+rVV10, 0.33 (29%) in optB88-vdW and 0.29 (25%) in RPBE. In rev-vdW-DF2, all of them were too strong. RPBE's error is mostly that of NH₃ and two alkanes, which it binds too weakly or not at all. In rev-vdW-DF2, 7 differences between them of over 0.2 eV (0.61 on average) were 25% off, and 100% had the right sign. So rev-vdW-DF2 missed our pass mark (0.2 eV and 25%, with differences under 50% off and 85% right in sign). Trends between faces are barely tested. No measured case had a halogen, a precursor or a large ligand, or was on Mo or a compound.", "That check is of clean faces. Among spectators only two values were checked, water's binding among O on Ru and CO's barrier to burning among O on Rh (with 0.44 of a layer, against the measured 0.5), and the mean absolute error was 0.18 eV (20% of the mean size) in rev-vdW-DF2, 0.33 (37%) in r²SCAN+rVV10, 0.18 (21%) in optB88-vdW and 0.27 (30%) in RPBE. These are too few for a pass.", "A lower arrangement may exist. A fragment that is no step's reactant has seldom had such a start.", "Of 161 random states and tops on covered faces, a search twice as long from another seed found one lower by over 0.1 eV for 29 (18%), by 1.12 eV at most, and only a higher one for 25. It found one for 1 of the 2 that had none.", "In 14 random cases with no spin in the narrower cells, VASP's r²SCAN+rVV10 gave the saddles' heights over their two ends within 0.008 eV of this program's on average (1.0% of their mean size), and 0.04 eV at worst."], "search": "The learned potential PET-MAD relaxed 73 starts, and then 32 changes to the lowest. Another learned potential relaxed the lowest again. DFT relaxed 4 of the proposed structures.", "reaction": "(CH3)2NNH2(g) → (CH3)2NNH2*", "its_energy_eV": {"covered": {"rev-vdW-DF2": -1.24, "r²SCAN+rVV10": -1.46, "optB88-vdW": -1.36, "RPBE": 0.18, "range": "1.64 eV, 155% of their mean size (0.22 eV without RPBE)", "signs": "differ, but only by RPBE's"}, "clean": {"rev-vdW-DF2": -1.7, "r²SCAN+rVV10": -1.99, "optB88-vdW": -1.72, "RPBE": -0.36}}, "rise_from_the_clean_face_eV": {"rev-vdW-DF2": 0.46, "r²SCAN+rVV10": 0.53, "optB88-vdW": 0.36, "RPBE": 0.54, "range": "0.18 eV, 38% of their mean size (0.17 eV without RPBE)", "signs": "agree"}, "in_rev-vdW-DF2": {"bonded": "N to 1 Rh", "bonded_on_the_clean_face": "N to 1 Rh (×2)", "bonds_to_the_slab_Å": {"N5–Rh(s)": [2.22]}, "own_bonds_Å": {"C1–N5": 1.48, "N5–C6": 1.48, "N5–N10": 1.46}, "bader_charge_e": 0.12, "bader_charges_e": {"C1": 0.28, "N5": -0.62, "C6": 0.28, "N10": -0.66}, "work_function_eV": {"the_layer_alone": 3.85, "with_it": 3.72}, "wavenumbers_cm-1": "45 75 77 175 227 233 279 330 346 422 446 505 791 905 978 1062 1087 1099 1158 1208 1349 1361 1385 1404 1410 1414 1429 1576 2892 2895 2967 2971 2989 2999 3138 3197", "to_the_nearest_spectators_Å": ["H7–H(l) 2.69", "H12–H(l) 2.75", "H3–H(l) 2.76"], "structure_Å": "C1 0.00 0.00 2.76; H2 -0.10 0.02 3.86; H3 0.98 -0.39 2.46; H4 -0.12 1.02 2.35; N5 -1.04 -0.87 2.18; C6 -0.90 -2.23 2.76; H7 -1.69 -2.87 2.36; H8 -0.96 -2.17 3.86; H9 0.07 -2.64 2.44; N10 -2.32 -0.36 2.68; H11 -3.03 -0.96 2.22; H12 -2.44 0.55 2.19; Rh(s) -0.97 -0.89 -0.04; H(l) -2.20 -5.52 2.37; H(l) -4.37 2.49 2.38; H(l) 3.64 0.37 2.37"}, "notes": ["Some of the clean face's values are from a cell of another width."], "run_times": ["a search for a fragment's layers with the learned potential PET-MAD (191 atoms): 3,828 s on 16 vCPUs (AMD EPYC).", "anneals by molecular dynamics, and relaxations with a learned potential, and not DFT (139 atoms): 109 s on one shared H100.", "relaxations with a learned potential, and not DFT, 2 runs (139 to 151 atoms): 2 s each on one shared H100.", "rev-vdW-DF2 relaxation of a slab in our DFT code, 8 runs (139 to 151 atoms): 261 to 794 s each on 16 vCPUs (AMD EPYC, Intel Xeon).", "a run of our DFT code that needed more memory (139 atoms): 1,418 s on 16 vCPUs (AMD EPYC).", "rev-vdW-DF2 single point on a slab in our DFT code, with a search for lower electronic states (139 atoms): 635 s on 32 vCPUs (AMD EPYC).", "a search for a fragment's poses with the learned potential PET-MAD (112 atoms): 608 s on 16 vCPUs (AMD EPYC).", "a search for a fragment's poses among spectators with the learned potential PET-MAD (151 atoms): 631 s on 16 vCPUs (AMD EPYC).", "rev-vdW-DF2 single point on a slab in our DFT code, with a search for lower electronic states, 4 runs (139 to 151 atoms): 92 to 1,276 s each on 16 vCPUs (AMD EPYC, Intel Xeon).", "r²SCAN+rVV10 single point on a slab in our DFT code, with a search for lower electronic states, 2 runs (139 to 151 atoms): 1,041 to 1,906 s each on 16 vCPUs (Intel Xeon).", "optB88-vdW single point on a slab in our DFT code, with a search for lower electronic states, 2 runs (139 to 151 atoms): 161 to 456 s each on 16 vCPUs (AMD EPYC, Intel Xeon).", "RPBE single point on a slab in our DFT code, with a search for lower electronic states, 2 runs (139 to 151 atoms): 98 to 117 s each on 16 vCPUs (AMD EPYC).", "rev-vdW-DF2 force constants of an adsorbate by finite differences in our DFT code, 2 runs (151 atoms): 1,526 to 2,745 s each on 16 vCPUs (AMD EPYC, Intel Xeon)."]}